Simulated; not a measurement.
{"material": "ZrC on Ge(001)", "family": "metallic compounds on silicon and germanium", "design": {"semiconductor": "Ge", "face": "(001)", "contact": "ZrC"}, "name": "ZrC on Ge(001)", "semiconductor": "Ge", "semiconductor_face": "(001)", "contact": "ZrC", "contact_structure": "rock salt", "contact_space_group": "Fm-3m", "spin": "none, so any magnetic order is left out", "terminating_element": null, "segregated_element": null, "method": "Periodic cells of alternating semiconductor and contact, each with two interfaces and its own orientation of the contact, which takes the strain. The learned potential PET-MAD chose each cell's endings and arrangement. Our DFT code then relaxed all but the semiconductor's middle in r²SCAN (PAW, 480 eV). A barrier joins r²SCAN's Fermi level to the bulk's HSE06 band edges through the electrostatic potential in that middle, with spin–orbit coupling in the valence edge. It and the interface energy are means of the cell's two interfaces. The interface energy is against the bulk semiconductor and the strained contact, whose strain energy is the learned potential's, at the chemical potentials given, which are in the middle of any range that is left free, and against the pure element for any added atoms. That with no reservoir has each cell at the potentials that favour it least, of those that the two crystals allow. A relaxation has settled once its forces are under 0.12 eV/Å and the next step promises under 0.03 eV, or once they are under 0.35 eV/Å and two steps have gained under 0.03 eV.", "check_against_measurements": {"summary": "This method failed its comparison with measurements on such contacts. Against published barriers of 12 compound contacts on Si and Ge, half of them sputtered nitrides and most with one reading, it was 0.30 eV off (root mean square). The difference between two contacts was 0.36 eV off, which is worse than the 0.26 eV of predicting none, and had the right sign in only 7 of 18 pairs that differ by 0.2 eV or more. Three of the nitrides, including the worst miss, had an amorphous layer at the interface, which the calculation lacks, but it fails without them too. SiGe and interface energies are unchecked. So these values are this method's, and aren't known to be a real contact's.", "properties": {}}, "known_limit": "In the comparison with measurements, six of the seven contacts on Ge whose electron barriers were calculated under 0.35 eV measure 0.49 to 0.60 eV. So a low calculated electron barrier on Ge, or a high one for holes, is probably not a real contact's.", "notes": ["with one cell, the barrier is that of the arrangement found, and another search could give a different one", "every interface is clean and at 0 K; the search lets the outer 3 to 4 Å of each crystal mix, which for a reactive metal can take up most or all of the contact, as that may be only 11 Å thick", "the search is short and can miss the lowest arrangement, and the barriers have no image lowering or band bending", "the k-mesh is shifted to leave out the zone's centre, so states at a band's very edge aren't sampled; a negative barrier means that the Fermi level lies in the band, and its size is rough", "VASP supplied the band edges' small steps from the k-mesh to the true extrema, and the spin–orbit shift"], "electron_barrier_eV": 0.36, "hole_barrier_eV": 0.29, "hse06_band_gap_eV": 0.65, "interface_energy_J_per_m2": 0.56, "interface_energy_with_no_reservoir_J_per_m2": 1.8, "values_are": "means over the cells", "cells_without_a_result": 0, "barrier_standard_error_eV": 0.14, "barrier_standard_error_is": "from the 0.14 eV by which such a contact's cells usually scatter", "chemical_potentials_against_the_elements_eV": {"Ge": 0.0, "Zr": -1.07, "C": -1.07}, "cells": [{"contact_face": "(111)", "contact_strains_percent": [2.2, -1.6], "area_angstrom2": 48.3, "formula": "C25Ge50Zr32", "electron_barrier_eV": 0.36, "hole_barrier_eV": 0.29, "interface_energy_J_per_m2": 0.56, "k_mesh": [6, 4, 1], "largest_force_eV_per_angstrom": 0.065, "relaxation_settled": true, "thickest_mixed_layer_angstrom": 0.6, "contact_atoms": 57, "contact_atoms_over_3.6_angstrom_from_the_semiconductors": 41, "structure_from_the_learned_potential": {"lattice_angstrom": [[4.013, 4.013, 0.0], [-8.027, 4.013, 0.0], [-3.095, 1.639, 40.018]], "species": ["Zr", "Zr", "Zr", "Zr", "Zr", "C", "C", "C", "C", "C", "Zr", "Zr", "Zr", "Zr", "Zr", "Ge", "Ge", "Ge", "Ge", "Zr", "Ge", "Ge", "Ge", "Ge", "Ge", "Ge", "Ge", "Ge", "Ge", "Ge", "Ge", "Ge", "Ge", "Ge", "Ge", "Ge", "Ge", "Ge", "Ge", "Ge", "Ge", "Ge", "Ge", "Ge", "Ge", "Ge", "Ge", "Ge", "Ge", "Ge", "Ge", "Ge", "Ge", "Ge", "Ge", "Ge", "Ge", "Ge", "Ge", "Ge", "Ge", "Ge", "Zr", "Ge", "Ge", "Ge", "Ge", "Zr", "Zr", "Zr", "Zr", "Zr", "C", "C", "C", "C", "C", "Zr", "Zr", "Zr", "Zr", "Zr", "C", "C", "C", "C", "C", "Zr", "Zr", "Zr", "Zr", "Zr", "C", "C", "C", "C", "C", "Zr", "Zr", "Zr", "Zr", "Zr", "C", "C", "C", "C", "C"], "cartesian_positions_angstrom": [[1.929, 3.758, -16.7], [-1.288, 2.988, -16.69], [-6.888, 4.564, -16.683], [-0.472, 6.191, -16.657], [-3.682, 5.373, -16.647], [0.623, 2.437, -15.24], [-2.635, 1.676, -15.232], [-4.214, 7.21, -15.218], [-1.815, 4.842, -15.173], [-5.006, 4.048, -15.133], [-0.766, 1.096, -14.149], [0.074, 4.305, -14.054], [-2.347, 6.707, -14.013], [-5.59, 5.906, -14.001], [-3.12, 3.49, -13.949], [-7.415, 4.309, -11.91], [-0.63, 2.78, -11.875], [-0.257, 6.03, -11.722], [-3.842, 5.659, -11.637], [1.916, 4.075, -11.322], [-6.006, 5.589, -10.318], [-2.302, 2.386, -10.087], [-2.009, 5.954, -10.003], [2.031, 4.032, -8.651], [-5.983, 3.933, -8.548], [-2.019, 4.1, -8.437], [4.008, 4.03, -7.166], [0.068, 3.993, -7.139], [-4.031, 4.025, -7.061], [-4.022, 6.057, -5.682], [0.008, 2.0, -5.692], [0.005, 5.999, -5.682], [-2.007, 2.007, -4.257], [-2.007, 6.02, -4.257], [-6.02, 6.02, -4.257], [-2.007, 4.013, -2.838], [-6.02, 4.013, -2.838], [2.007, 4.013, -2.838], [0.0, 0.0, -1.419], [0.0, 4.013, -1.419], [-4.013, 4.013, -1.419], [0.0, 2.007, 0.0], [0.0, 6.02, 0.0], [-4.013, 6.02, 0.0], [-2.007, 6.02, 1.419], [2.007, 2.007, 1.419], [-2.007, 2.007, 1.419], [-6.02, 4.013, 2.838], [2.007, 4.013, 2.838], [-2.007, 4.013, 2.838], [0.0, 4.013, 4.257], [-4.013, 4.013, 4.257], [-8.027, 4.013, 4.257], [0.009, 6.014, 5.717], [-3.994, 6.014, 5.661], [-0.068, 2.017, 5.705], [-6.016, 5.927, 7.015], [-2.026, 6.105, 7.122], [-2.037, 1.996, 7.215], [-6.015, 4.077, 8.586], [2.29, 3.631, 8.66], [-2.018, 4.445, 8.885], [-1.918, 1.945, 9.89], [-4.18, 4.381, 10.21], [-7.779, 3.981, 10.29], [0.624, 3.232, 10.451], [-0.604, 5.722, 10.482], [-4.905, 6.534, 12.52], [-2.432, 4.115, 12.569], [-5.677, 3.315, 12.584], [-0.073, 1.705, 12.625], [0.77, 4.916, 12.721], [-3.016, 5.972, 13.702], [-6.21, 5.178, 13.744], [-3.809, 2.812, 13.788], [2.639, 4.332, 13.803], [-0.62, 3.572, 13.81], [-4.34, 4.651, 15.215], [-7.55, 3.834, 15.227], [-1.133, 5.46, 15.252], [1.293, 3.024, 15.259], [-1.924, 2.254, 15.269], [-4.879, 6.509, 16.552], [-5.682, 3.299, 16.551], [0.734, 4.904, 16.559], [-0.064, 1.685, 16.557], [-2.472, 4.106, 16.554], [-0.6, 3.566, 17.944], [2.608, 4.367, 17.942], [-3.011, 5.972, 17.935], [-3.813, 2.764, 17.938], [-6.219, 5.165, 17.937], [1.264, 3.02, 19.296], [-7.565, 3.823, 19.295], [-1.143, 5.429, 19.294], [-1.947, 2.218, 19.296], [-4.354, 4.626, 19.293], [-2.489, 4.084, 20.642], [0.724, 4.886, 20.648], [-4.896, 6.498, 20.649], [-5.698, 3.283, 20.645], [-0.078, 1.678, 20.652], [-0.619, 3.541, 22.035], [2.592, 4.348, 22.038], [-3.026, 5.962, 22.032], [-3.823, 2.743, 22.03], [-6.238, 5.151, 22.037]]}, "structure_relaxed_in_r2scan": {"lattice_angstrom": [[4.013, 4.013, 0.0], [-8.027, 4.013, 0.0], [-3.069, 1.648, 39.942]], "species": ["Zr", "Zr", "Zr", "Zr", "Zr", "C", "C", "C", "C", "C", "Zr", "Zr", "Zr", "Zr", "Zr", "Ge", "Ge", "Ge", "Ge", "Zr", "Ge", "Ge", "Ge", "Ge", "Ge", "Ge", "Ge", "Ge", "Ge", "Ge", "Ge", "Ge", "Ge", "Ge", "Ge", "Ge", "Ge", "Ge", "Ge", "Ge", "Ge", "Ge", "Ge", "Ge", "Ge", "Ge", "Ge", "Ge", "Ge", "Ge", "Ge", "Ge", "Ge", "Ge", "Ge", "Ge", "Ge", "Ge", "Ge", "Ge", "Ge", "Ge", "Zr", "Ge", "Ge", "Ge", "Ge", "Zr", "Zr", "Zr", "Zr", "Zr", "C", "C", "C", "C", "C", "Zr", "Zr", "Zr", "Zr", "Zr", "C", "C", "C", "C", "C", "Zr", "Zr", "Zr", "Zr", "Zr", "C", "C", "C", "C", "C", "Zr", "Zr", "Zr", "Zr", "Zr", "C", "C", "C", "C", "C"], "cartesian_positions_angstrom": [[1.914, 3.763, -16.69], [-1.302, 2.985, -16.678], [-6.907, 4.569, -16.683], [-0.483, 6.182, -16.648], [-3.691, 5.369, -16.636], [0.605, 2.434, -15.221], [-2.64, 1.668, -15.218], [-4.22, 7.212, -15.203], [-1.825, 4.844, -15.159], [-5.024, 4.054, -15.102], [-0.783, 1.087, -14.13], [0.067, 4.31, -14.012], [-2.37, 6.711, -13.996], [-5.611, 5.919, -13.982], [-3.119, 3.48, -13.915], [-7.473, 4.272, -11.887], [-0.738, 2.785, -11.91], [-0.246, 6.023, -11.705], [-3.853, 5.621, -11.604], [1.859, 4.044, -11.308], [-6.063, 5.6, -10.305], [-2.283, 2.377, -10.057], [-2.005, 5.954, -9.994], [2.087, 4.036, -8.635], [-5.98, 3.936, -8.544], [-2.002, 4.1, -8.417], [4.033, 4.03, -7.135], [0.095, 4.013, -7.137], [-4.022, 4.024, -7.06], [-4.023, 6.045, -5.676], [0.014, 2.014, -5.691], [0.008, 6.01, -5.678], [-2.007, 2.007, -4.257], [-2.007, 6.02, -4.257], [-6.02, 6.02, -4.257], [-2.007, 4.013, -2.838], [-6.02, 4.013, -2.838], [2.007, 4.013, -2.838], [0.0, 0.0, -1.419], [0.0, 4.013, -1.419], [-4.013, 4.013, -1.419], [0.0, 2.007, 0.0], [0.0, 6.02, 0.0], [-4.013, 6.02, 0.0], [-2.007, 6.02, 1.419], [2.007, 2.007, 1.419], [-2.007, 2.007, 1.419], [-6.02, 4.013, 2.838], [2.007, 4.013, 2.838], [-2.007, 4.013, 2.838], [0.0, 4.013, 4.257], [-4.013, 4.013, 4.257], [-8.027, 4.013, 4.257], [-0.013, 6.013, 5.703], [-4.003, 6.016, 5.654], [-0.09, 2.011, 5.704], [-6.03, 5.93, 7.0], [-2.035, 6.094, 7.123], [-2.08, 1.992, 7.208], [-6.022, 4.073, 8.576], [2.275, 3.642, 8.637], [-1.963, 4.429, 8.884], [-1.862, 1.969, 9.887], [-4.173, 4.41, 10.187], [-7.786, 3.999, 10.286], [0.733, 3.224, 10.493], [-0.553, 5.754, 10.471], [-4.909, 6.542, 12.503], [-2.419, 4.102, 12.57], [-5.66, 3.311, 12.583], [-0.071, 1.699, 12.599], [0.779, 4.921, 12.716], [-3.006, 5.967, 13.69], [-6.206, 5.178, 13.746], [-3.81, 2.809, 13.792], [2.636, 4.341, 13.805], [-0.608, 3.574, 13.809], [-4.341, 4.651, 15.226], [-7.548, 3.838, 15.237], [-1.125, 5.451, 15.273], [1.297, 3.022, 15.268], [-1.919, 2.244, 15.28], [-4.873, 6.505, 16.533], [-5.679, 3.299, 16.531], [0.737, 4.906, 16.544], [-0.058, 1.685, 16.537], [-2.472, 4.106, 16.538], [-0.596, 3.565, 17.934], [2.615, 4.365, 17.933], [-3.008, 5.974, 17.92], [-3.808, 2.765, 17.929], [-6.213, 5.165, 17.927], [1.275, 3.024, 19.271], [-7.558, 3.827, 19.268], [-1.137, 5.431, 19.27], [-1.939, 2.224, 19.266], [-4.35, 4.63, 19.265], [-2.48, 4.089, 20.6], [0.733, 4.889, 20.606], [-4.889, 6.502, 20.608], [-5.691, 3.289, 20.602], [-0.068, 1.68, 20.614], [-0.602, 3.548, 21.997], [2.604, 4.356, 22.003], [-3.017, 5.97, 21.998], [-3.811, 2.749, 21.99], [-6.228, 5.163, 22.001]]}}], "notes_on_the_results": {"notes": ["the search could add or remove atoms at the chemical potentials given, as if from a reservoir, and the interface energy includes what that gained; had the two crystals been their only source, with pure elements left over, the same cells would give 1.80 J/m², or less if those elements reacted in turn"]}, "run_times": ["structure search with the learned potential PET-MAD, 3 runs (107 to 182 atoms): 385 to 890 s each on 16 vCPUs (AMD EPYC).", "r²SCAN relaxation in our DFT code (107 atoms): 144 s on 16 vCPUs (AMD EPYC).", "r²SCAN single point in our DFT code (107 atoms): 379 s on 16 vCPUs (AMD EPYC)."]}